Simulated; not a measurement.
{"formula": "Pd14InSb", "space_group": "P4/mmm", "property": "plasma frequency and Fermi velocity", "method": {"name": "r²SCAN", "program": "The DFT code and BoltzTraP2 26.3.1", "known_error": "In our tests on 28 metals, its plasma frequencies missed the measured ones by 13% in the median and were mostly too high, most of all in the magnets Fe and FeSn, at 1.7 and 2.6 times the measured."}, "notes": ["BoltzTraP2 interpolated the bands from 3621 irreducible k-points. The sums over the Fermi surface are at 300 K, without spin–orbit coupling. The plasma frequency is Drude's, unscreened. All electrons are taken to have one mean free path λ, which isn't calculated. Correlations that make electrons heavier are left out."], "values": {"plasma_frequency_eV": 4.02, "rms_fermi_velocity_1e5_m_per_s": 3.31, "resistivity_times_mean_free_path_1e-16_ohm_m2": 11.5, "lowest_plasma_frequency_eV": 3.96, "highest_plasma_frequency_eV": 4.05, "resistivity_times_mean_free_path_along_best_axis_1e-16_ohm_m2": 11.5, "resistivity_times_mean_free_path_along_worst_axis_1e-16_ohm_m2": 11.6}, "structure": {"cell": {"a": 5.687, "c": 7.65}, "sites": [["Pd", "1a", 0, 0, 0], ["Pd", "1c", 0.5, 0.5, 0], ["Pd", "2e", 0, 0.5, 0.5], ["Pd", "2f", 0, 0.5, 0], ["Pd", "8r", 0.2511, 0.2511, 0.2493], ["In", "1b", 0, 0, 0.5], ["Sb", "1d", 0.5, 0.5, 0.5]], "relaxed_in": "r²SCAN", "starting_structure": "a calculated one from the Alexandria database"}, "ground_state": {"method": "r²SCAN", "program": "dft", "energy_above_hull_meV_per_atom": 13, "magnetic_order": "none"}, "notes_on_the_results": {"notes": ["The plasma frequency is 4.05 eV in the ab plane and 3.96 along c, with a root mean square of 4.02. On their own k-mesh, these sums have 0.88 states per eV and atom at the Fermi level.", "The resistivity times λ is 11.6 × 10⁻¹⁶ Ω m² in the ab plane and 11.5 along c, with a harmonic mean of 11.5."]}, "run_times": {"this_property": ["r²SCAN single point with band energies, 19 runs (16 atoms, 245 k-points): from 12 s (bands at 40 k-points) to 70 s (bands at 320 k-points) on 16 vCPUs, summing to 10 min.", "BoltzTraP2, band interpolation and Boltzmann transport, 5 runs (16 atoms, 14 bands): from 7 s (220 irreducible k-points) to 20 s (1,377 irreducible k-points) on 4 vCPUs (AMD EPYC), summing to 55 s.", "BoltzTraP2, band interpolation and Boltzmann transport (16 atoms, 14 bands, 3,621 irreducible k-points): 74 s on 32 vCPUs (AMD EPYC).", "Together these used 3.4 vCPU-hours."]}}